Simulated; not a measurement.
{"formula": "Nb2CrMn", "space_group": "P4/mmm", "property": "relaxed structure and formation energy", "method": {"name": "r²SCAN", "program": "dft", "known_error": "On magnetic metals in our tests, it missed measured formation enthalpies by 0.08 eV per atom and volumes by 2% on average. Its competing phases and elements may have used any of our builds. Put on one zero, their energies agreed within 0.13 meV per atom in nine of ten, but about one magnetic run in fifty ended in another state."}, "notes": ["A learned potential took the relaxation's first steps, and DFT finished it. No distortion of lower symmetry was looked for, except any that an order of spins or orbitals brings, so the crystal may be unstable against one.", "The hull is built from a list of measured and predicted phases of these elements, in the same method. Most of those were relaxed by a learned potential and then loosely by DFT, which in a few left the potential's cell as it was.", "In our tests the cohesive energies of 22 transition metals missed by 0.4 eV per atom on average, and a compound carries its elements' errors in proportion.", "The states at the Fermi level are averaged over about 0.1 eV.", "The formation energy is relative to bcc Nb, antiferromagnetic bcc Cr and antiferromagnetic δ-Mn (lower in r²SCAN than its usual form).", "r²SCAN puts the magnetic metals Cr, Fe and Co too low in energy beside many of their compounds, so one that has been made can seem unstable, most of all where that element is among its competing phases. In our tests, the formation energies of CoSb, Co₂P, Zr₂Co, HfCo₂, FeGe, FeSi and Cr₃Si lay about 0.1 to 0.2 eV per atom above measured ones, but those of Pt's alloys with Cr or Fe (CrPt₃, FePt, FePt₃ and Fe₃Pt) lay about as far below.", "r²SCAN can give a metal moments that are too large, or that the real one lacks, and can choose the wrong order."], "caution": "Some of these results are doubtful; see the notes after them.", "values": {"formation_energy_eV_per_atom": 0.088, "energy_above_hull_meV_per_atom": 102, "cohesive_energy_eV_per_atom": 4.81, "band_gap_eV": 0.0, "states_at_fermi_level_per_eV_per_atom": 0.46, "unenhanced_sommerfeld_coefficient_mJ_per_K2_per_mol_of_atoms": 1.08, "density_g_per_cm3": 8.35, "volume_Å3_per_atom": 14.56, "magnetic_order": "ferromagnetic", "kind_of_order_is_decided_in_this_method": true, "net_moment_μB_per_formula_unit": 0.71, "dimensions_of_bonding": 3, "is_polar": false, "nearest_neighbours_Å": {"Nb–Mn": 2.66, "Nb–Cr": 2.67}, "neighbours": {"Nb": "4 Mn at 2.66 Å, 4 Cr at 2.67 Å and 6 Nb (1 at 3.05, 4 at 3.07 and 1 at 3.11 Å)", "Cr": "8 Nb at 2.67 Å, 4 Cr at 3.07 Å and 2 Mn at 3.08 Å", "Mn": "8 Nb at 2.66 Å, 4 Mn at 3.07 Å and 2 Cr at 3.08 Å"}, "lowest_mixture_of_other_formulas": [{"formula": "NbMn2", "space_group": "Ama2", "share_of_atoms": 0.375, "formation_energy_eV_per_atom": -0.037}, {"formula": "Nb", "share_of_atoms": 0.375}, {"formula": "Cr", "share_of_atoms": 0.25}], "energy_above_that_mixture_meV_per_atom": 102}, "structure": {"cell": {"a": 3.074, "c": 6.163}, "sites": [["Nb", "2g", 0, 0, 0.2525], ["Cr", "1c", 0.5, 0.5, 0], ["Mn", "1d", 0.5, 0.5, 0.5]], "relaxed_in": "r²SCAN", "before_relaxation": {"source": "a calculated one from the Alexandria database", "space_group": "P4/mmm", "cell": {"a": 3.086, "c": 6.18}, "sites": [["Nb", "2g", 0, 0, 0.251], ["Cr", "1c", 0.5, 0.5, 0], ["Mn", "1d", 0.5, 0.5, 0.5]]}}, "notes_on_the_results": {"notes": ["Another structure of this formula, one built by analogy with a form of V₂CrMn, in space group Fm-3m, lies 4 meV per atom above the crystal, which counts as a tie, and has nearly the same volume."]}, "run_times": {"relaxation_and_ground_state": ["The learned potential PET-OMat, first guess at the structure, which DFT may not use (4 atoms): 10 s on 4 vCPUs (AMD EPYC).", "r²SCAN single point, 14 runs: from 4 s (4 atoms, 512 k-points, light settings) to 44 s (16 atoms, 128 k-points, spin-polarised, light settings) on 4 vCPUs, summing to 4.2 min.", "r²SCAN single point, 3 runs (spin-polarised): from 15 s (16 atoms, 144 k-points, light settings) to 44 s (16 atoms, 968 k-points) on 16 vCPUs (Intel Xeon), summing to 89 s.", "r²SCAN relaxation, 2 runs (4 atoms, spin-polarised): 11 s (648 k-points, 5 steps) and 22 s (512 k-points, 8 steps) on 4 vCPUs.", "r²SCAN relaxation, 5 runs (spin-polarised): from 12 s (8 atoms, 324 k-points, 4 steps) to 66 s (16 atoms, 243 k-points, 4 steps) on 16 vCPUs, summing to 2.3 min.", "r²SCAN single point, 6 runs (spin-polarised, light settings): from 12 s (4 atoms, 486 k-points) to 1.8 min (8 atoms, 256 k-points) on 4 vCPUs, summing to 4.3 min.", "r²SCAN single point with band energies (4 atoms, 3,872 k-points, bands at 325 k-points, spin-polarised): 8 s on 16 vCPUs (AMD EPYC).", "Together these used 99 vCPU-minutes."]}}